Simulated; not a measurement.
{"formula": "NaLiPuCl5", "space_group": "C2/c", "property": "Bader charges", "method": {"name": "r²SCAN+U (U = 1 eV on Pu), with Bader's analysis of the density", "program": "our DFT code", "known_error": "In our tests on over 100 crystals, our DFT code's and VASP's mean charges of an element differed by 0.01 e in the median, and by about 0.3 e at most, in perchlorates, where our DFT code's match a calculation with all the electrons."}, "notes": ["Sites are numbered by element in the order of the structure's list, and are given only where an element's atoms differ by 0.05 e or more.", "A Bader charge is not an oxidation state: in a salt it's usually smaller, and in an alloy it also counts how the atoms share the space.", "Our own script averages the atoms' charges, and gives any maximum of the density on a bond between two like atoms of a non-metal or metalloid to those atoms.", "The values leave out spin–orbit coupling.", "The remaining notes are on the crystal's structure and ground state.", "With spin–orbit coupling a gap in r²SCAN+U is usually too narrow, so it needn't be nearer the real one than the gap without.", "r²SCAN+U can choose the wrong magnetic order, or give one to a crystal that really has none."], "caution": "The crystal's structure or ground state is in some doubt; see the notes after the results.", "structure": {"cell": {"a": 8.416, "b": 11.774, "c": 9.839, "beta": 113.27}, "sites": [["Na", "4e", 0, 0.3738, 0.25], ["Li", "4e", 0, 0.6919, 0.25], ["Pu", "4a", 0, 0, 0], ["Cl", "4e", 0, 0.1099, 0.25], ["Cl", "8f", 0.1533, 0.1893, 0.6523], ["Cl", "8f", 0.1681, 0.4358, 0.938]], "relaxed_in": "r²SCAN+U (U = 1 eV on Pu)", "starting_structure": "a calculated one from the Alexandria database"}, "values": {"mean_charges_e": {"Na": 0.91, "Li": 0.9, "Pu": 2.08, "Cl": -0.78}, "charges_of_unlike_sites_e": {"Cl1": -0.74, "Cl2": -0.79, "Cl3": -0.79}, "mean_basin_volumes_Å3": {"Na": 10.8, "Li": 3.6, "Pu": 20.6, "Cl": 36.5}}, "ground_state": {"method": "r²SCAN+U", "program": "our DFT code", "energy_above_hull_meV_per_atom": 51, "magnetic_order": "ferromagnetic", "kind_of_order_is_decided_in_this_method": false}, "notes_on_the_results": {"notes": ["The basins leave out 3% of the cell, where the density is under 0.001 electrons per bohr³.", "The remaining notes are on the crystal's structure and ground state.", "The ground state's moments on plutonium are the spins alone, without the orbital moments that spin–orbit coupling brings. The real moments on plutonium, and their order, may be quite different, or they may vanish.", "The magnetic order is undecided, since the lowest states are too close to rank with confidence."]}, "run_times": {"this_property": ["Our DFT code, r²SCAN+U single point with Bader charges (16 atoms, 96 k-points, spin-polarised): 71 s on 16 vCPUs (Intel Xeon)."]}}